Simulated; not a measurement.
{"formula": "K2Ga2As2O7", "space_group": "Imm2", "property": "Bader charges", "method": {"name": "r²SCAN, with Bader's analysis of the density", "program": "our DFT code", "known_error": "In our tests on over 100 crystals, our DFT code's and VASP's mean charges of an element differed by 0.01 e in the median, and by about 0.3 e at most, in perchlorates, where our DFT code's match a calculation with all the electrons."}, "notes": ["Sites are numbered by element in the order of the structure's list, and are given only where an element's atoms differ by 0.05 e or more.", "A Bader charge is not an oxidation state: in a salt it's usually smaller, and in an alloy it also counts how the atoms share the space.", "Our own script averages the atoms' charges, and gives any maximum of the density on a bond between two like atoms of a non-metal or metalloid to those atoms.", "The remaining notes are on the crystal's structure and ground state.", "The gap in r²SCAN is typically 20 to 30% too narrow, by our tests."], "values": {"mean_charges_e": {"K": 0.89, "Ga": 1.94, "As": 1.73, "O": -1.3}, "charges_of_unlike_sites_e": {"O1": -1.34, "O2": -1.28, "O3": -1.3}, "mean_basin_volumes_Å3": {"K": 22.3, "Ga": 9.4, "As": 20.7, "O": 17.5}}, "structure": {"cell": {"a": 5.494, "b": 9.466, "c": 8.992}, "sites": [["K", "2a", 0, 0, 0], ["K", "2b", 0, 0.5, 0.1818], ["Ga", "4d", 0, 0.1698, 0.3979], ["As", "4d", 0, 0.2842, 0.7324], ["O", "2a", 0, 0, 0.3046], ["O", "4d", 0, 0.1474, 0.6004], ["O", "8e", 0.2406, 0.2156, 0.8436]], "relaxed_in": "r²SCAN", "starting_structure": "a calculated one, made by putting other elements into a structure from the Materials Project or the Crystallography Open Database and relaxing it with the learned potential PET-OMat"}, "ground_state": {"method": "r²SCAN", "program": "our DFT code", "energy_above_hull_meV_per_atom": 23, "magnetic_order": "none"}, "notes_on_the_results": {"notes": ["The basins leave out 3% of the cell, where the density is under 0.001 electrons per bohr³.", "The remaining notes are on the crystal's structure and ground state.", "The crystal lies 23 meV per atom above another structure of this formula, one built by analogy with a form of K₂Ga₂Sb₂O₇, in space group P-3m1."]}, "run_times": {"this_property": ["Our DFT code, r²SCAN single point with Bader charges (13 atoms, 180 k-points): 37 s on 4 vCPUs (Intel Xeon)."]}}